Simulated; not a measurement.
{"material": "Lu4PdGa12", "space_group": "Im-3m (229)", "method": "Plane-wave PAW DFT in our DFT code, on a perfect, fully ordered crystal, which may really be disordered, or stable only at another pressure or temperature. The main method, r²SCAN, relaxed it at 0 K within its space group, and searched its primitive cell for a lower electronic or magnetic state. Its Fermi surface is in r²SCAN, PBEsol, LAK (the meta-GGA of Lebeda, Aschebrock and Kümmel), HSE06 and r²SCAN with spin–orbit coupling, all from that structure and any moments, with no further search. Spin–orbit coupling is left out unless it's named. The interpolated bands were cut into sheets at a row of energies, for a thermal mean at 295 K, and Chambers's formula was summed over the electrons' semiclassical orbits on them, without magnetic breakdown. Except in any section on phonons, the scattering isn't calculated. Every state is assumed to have either the same mean free path λ or the same relaxation time, whose size then cancels from the weak-field Hall coefficient. In r²SCAN, PBEsol, LAK, HSE06 and r²SCAN with spin–orbit coupling the sheets are the program's coarser ones, since the run with the usual ones failed. The Hall tensors for assumed scattering in r²SCAN, PBEsol, LAK, HSE06 and r²SCAN with spin–orbit coupling, at 295 K, and any bands' parts of them, come instead from further runs, in which our own code summed the weak-field limit of Chambers's formula over the sheets' triangles, with no orbits. Those sheets were cut at the usual accuracy. In LAK and HSE06 that sum took a denser row of energies, since its terms change sharply with energy.", "definitions": "The Hall tensor R is that of E = (R B) × J, and is negative for electrons. Its mean is a third of its trace. The Hall density is 1/|eR|, from that mean, and counts the carriers only for a single round pocket. ρλ is the resistivity times an equal path, and its mean is that of the mean conductivity. The Hall mobility is the size of the mean R over the mean resistivity, so in an anisotropic metal it mixes directions. It's left out where the anisotropy is extreme, or puts it above the mobility for every choice of axes. The ballistic conductance is per area of the named plane. x lies along a, y in the plane of a and b, and z at right angles to both.", "tests": "Our tests, as shares of a Hall tensor's largest component (or of 0.5e-10 m³/C, if that is more), for assumed scattering: in the main method, finer meshes and sheets moved about 4,000 metals' tensors at 0 K by a median 0.3%, about one in 100 by over 10%, and the worst by 56%. Our own sum over the triangles stands in for the orbits where the usual sheets failed, where ρλ differs over tenfold between directions, or where the tensors at 0 and 295 K lie very far apart. In PBEsol, VASP with BoltzTraP2 repeated 131 cells of up to 8 atoms within a median 2.5% for equal paths and 5% for equal times, though a tenth were over about 20% off, and the worst 73%. The finer settings moved the mean transverse magnetoresistance at 100 T nm by a median 0.3% of itself and up to 20%, where it's over 0.001%. HSE06's k-mesh is twice as coarse as the others', and neither it nor the phonons' meshes were tested.", "lab_check": "Our Hall coefficients missed their lab check, which was fixed beforehand for equal paths. In 15 nonmagnetic compounds at room temperature, two of them silicides and none an aluminide, the main method's differed from the measured ones by a median 59%, with one sign wrong, and 5 of 14 elements' signs were wrong too. For equal times the compounds' differed by 57%, with no sign wrong. With the phonons' own scattering they differed by 39%, with no sign wrong, in the 14 that gave a value. Most of the measurements are of films or were read off figures, and three doubtful ones were left out. Other studies of three of our worst misses, which we looked for only afterwards, differ from those used by up to tenfold and lie nearer to ours, so these figures may overstate our errors up to twofold.", "doubts": ["Some of these results are doubtful; see the notes after them."], "with_the_phonons'_scattering": "Its phonons weren't calculated, so its stability is unchecked too.", "Hall_coefficient_at_295_K_for_assumed_scattering_1e-10_m3_C": {"r²SCAN": {"equal_mean_free_paths": 2.58, "equal_relaxation_times": 1.11}, "PBEsol": {"equal_mean_free_paths": 6.69, "equal_relaxation_times": 2.43}, "LAK": {"equal_mean_free_paths": -1.02, "equal_relaxation_times": -1.06}, "HSE06": {"equal_mean_free_paths": 1.45, "equal_relaxation_times": 1.58}, "r²SCAN with spin–orbit coupling": {"equal_mean_free_paths": 2.16, "equal_relaxation_times": -0.476}}, "its_mean_for_equal_paths": {"sign": "The methods disagree on its sign.", "range_across_methods_1e-10_m3_C": 7.71, "as_percent_of_their_mean_size": 280.0, "equal_times_give_the_opposite_sign_in": ["r²SCAN with spin–orbit coupling"]}, "from_that_mean": {"r²SCAN": {"sign": "as of holes", "Hall_density_1e22_per_cm3": 2.42, "Hall_density_per_atom": 0.431, "Hall_mobility_for_each_nm_of_path_cm2_V_s": 0.897}, "PBEsol": {"sign": "as of holes", "Hall_density_1e22_per_cm3": 0.933, "Hall_density_per_atom": 0.166, "Hall_mobility_for_each_nm_of_path_cm2_V_s": 2.28}, "LAK": {"sign": "as of electrons", "Hall_density_1e22_per_cm3": 6.11, "Hall_density_per_atom": 1.09, "Hall_mobility_for_each_nm_of_path_cm2_V_s": 0.334}, "HSE06": {"sign": "as of holes", "Hall_density_1e22_per_cm3": 4.32, "Hall_density_per_atom": 0.769, "Hall_mobility_for_each_nm_of_path_cm2_V_s": 0.49}}, "by_band_in_r²SCAN_for_equal_paths": {"about": "The bands near the Fermi level, upwards in energy, but for those with next to no part. Two that a screw axis sticks together on a face of the zone count as one.", "bands": [{"percent_of_the_conductivity": 3.6, "part_of_the_mean_Hall_coefficient_1e-10_m3_C": 1.28}, {"percent_of_the_conductivity": 6.8, "part_of_the_mean_Hall_coefficient_1e-10_m3_C": 1.78}, {"percent_of_the_conductivity": 35.8, "part_of_the_mean_Hall_coefficient_1e-10_m3_C": 24.2}, {"percent_of_the_conductivity": 53.7, "part_of_the_mean_Hall_coefficient_1e-10_m3_C": -24.6}, {"percent_of_the_conductivity": 0.0, "part_of_the_mean_Hall_coefficient_1e-10_m3_C": -0.071}]}, "magnetoresistance": {"about": "The rise of the resistivity in a field, in % and to no finer than 0.001, for equal paths. It depends only on the field times the path. A mean is over fields and currents along x, y and z. These values have no lab check.", "transverse_mean": {"r²SCAN": {"100 T nm": 8.9, "1000 T nm": 240.0}, "PBEsol": {"100 T nm": 8.3, "1000 T nm": 210.0}, "LAK": {"100 T nm": 9.1, "1000 T nm": 250.0}, "HSE06": {"100 T nm": 9.1, "1000 T nm": 250.0}, "r²SCAN with spin–orbit coupling": {"100 T nm": 8.4, "1000 T nm": 240.0}}, "longitudinal_mean": {"r²SCAN": {"100 T nm": 5.4, "1000 T nm": 42.0}, "PBEsol": {"100 T nm": 5.2, "1000 T nm": 46.0}, "LAK": {"100 T nm": 5.2, "1000 T nm": 36.0}, "HSE06": {"100 T nm": 5.4, "1000 T nm": 41.0}, "r²SCAN with spin–orbit coupling": {"100 T nm": 4.7, "1000 T nm": 40.0}}}, "Fermi_surface": {"r²SCAN": {"rho_lambda_1e-16_ohm_m2": 28.7, "mean_speed_1e5_m_s": 7.37, "ballistic_conductance_1e15_S_m2": {"(001)": 0.258, "(110)": 0.258, "(111)": 0.264}}, "PBEsol": {"rho_lambda_1e-16_ohm_m2": 29.3, "mean_speed_1e5_m_s": 7.11, "ballistic_conductance_1e15_S_m2": {"(001)": 0.255, "(110)": 0.253, "(111)": 0.257}}, "LAK": {"rho_lambda_1e-16_ohm_m2": 30.6, "mean_speed_1e5_m_s": 7.47, "ballistic_conductance_1e15_S_m2": {"(001)": 0.241, "(110)": 0.242, "(111)": 0.249}}, "HSE06": {"rho_lambda_1e-16_ohm_m2": 29.5, "mean_speed_1e5_m_s": 8.1, "ballistic_conductance_1e15_S_m2": {"(001)": 0.251, "(110)": 0.252, "(111)": 0.258}}, "r²SCAN with spin–orbit coupling": {"rho_lambda_1e-16_ohm_m2": 30.5, "mean_speed_1e5_m_s": 7.17, "ballistic_conductance_1e15_S_m2": {"(001)": 0.243, "(110)": 0.243, "(111)": 0.249}}}, "at_0_K": {"Hall_coefficient_1e-10_m3_C": {"r²SCAN": {"equal_mean_free_paths": 4.03, "equal_relaxation_times": 0.999}}, "largest_change_of_a_component_with_finer_meshes_and_sheets_in_r²SCAN": {"equal_mean_free_paths": {"1e-10_m3_C": 0.024, "percent_of_the_largest_component": 0.6}, "equal_relaxation_times": {"1e-10_m3_C": 0.006, "percent_of_the_largest_component": 0.6}}}, "copper_calculated_likewise": {"Hall_coefficient_at_295_K_1e-10_m3_C": {"with_the_phonons'_scattering": {"r²SCAN": -0.399, "PBEsol": -0.389, "RPBE": -0.477}, "equal_mean_free_paths": {"r²SCAN": -0.357, "PBEsol": -0.358, "LAK": -0.35, "HSE06": -0.375}, "equal_relaxation_times": {"r²SCAN": -0.452, "PBEsol": -0.453, "LAK": -0.444, "HSE06": -0.472}}, "transverse_magnetoresistance_at_100_T_nm_percent": {"r²SCAN": 0.027, "PBEsol": 0.027, "LAK": 0.027, "HSE06": 0.028}}, "structure_in_r²SCAN": {"conventional_cell": {"lengths_A": [8.4583, 8.4583, 8.4583], "angles_deg": [90.0, 90.0, 90.0]}, "primitive_vectors_A": [[-4.2291, 4.2291, 4.2291], [4.2291, -4.2291, 4.2291], [4.2291, 4.2291, -4.2291]], "fractional_sites": [["Lu", 0.5, 0.5, 0.5], ["Lu", 0.0, 0.0, 0.5], ["Lu", 0.0, 0.5, 0.0], ["Lu", 0.5, 0.0, 0.0], ["Pd", 0.0, 0.0, 0.0], ["Ga", 0.5, 0.75, 0.25], ["Ga", 0.5, 0.25, 0.75], ["Ga", 0.25, 0.5, 0.75], ["Ga", 0.75, 0.5, 0.25], ["Ga", 0.75, 0.25, 0.5], ["Ga", 0.25, 0.75, 0.5], ["Ga", 0.0, 0.2971, 0.2971], ["Ga", 0.0, 0.7029, 0.7029], ["Ga", 0.2971, 0.0, 0.2971], ["Ga", 0.7029, 0.0, 0.7029], ["Ga", 0.2971, 0.2971, 0.0], ["Ga", 0.7029, 0.7029, 0.0]]}, "notes_on_the_results": {"doubts": ["In r²SCAN its bands' parts of the mean Hall coefficient for equal paths nearly cancel, so unequal scattering could change even its sign.", "In r²SCAN and r²SCAN with spin–orbit coupling the Hall tensor's terms change sharply with energy, which our row of energies may not resolve, so at 295 K it may be 10% off or more."]}, "run_times": ["r²SCAN relaxation of the crystal, with a search for lower electronic states, in our DFT code (17 atoms): 168 s on 32 vCPUs (Intel Xeon).", "r²SCAN Fermi sheets at 295 K, with their orbits in a magnetic field, in our DFT code, in which at least one calculation stopped for want of memory: 191 s on 16 vCPUs (Intel Xeon).", "r²SCAN Fermi sheets at 295 K, with their orbits in a magnetic field, in our DFT code (17 atoms): 141 s on 16 vCPUs (Intel Xeon).", "r²SCAN Fermi sheets at 0 K, with their orbits in a magnetic field, in our DFT code, 2 runs (17 atoms): 54 to 261 s each on 16 vCPUs (Intel Xeon).", "PBEsol Fermi sheets at 295 K, with their orbits in a magnetic field, in our DFT code, in which at least one calculation stopped for want of memory: 108 s on 16 vCPUs (Intel Xeon).", "PBEsol Fermi sheets at 295 K, with their orbits in a magnetic field, in our DFT code (17 atoms): 170 s on 16 vCPUs (Intel Xeon).", "LAK Fermi sheets at 295 K, with their orbits in a magnetic field, in our DFT code, in which at least one calculation stopped for want of memory: 238 s on 16 vCPUs (Intel Xeon).", "LAK Fermi sheets at 295 K, with their orbits in a magnetic field, in our DFT code (17 atoms): 93 s on 16 vCPUs (AMD EPYC).", "HSE06 Fermi sheets at 295 K, with their orbits in a magnetic field, in our DFT code, in which at least one calculation stopped for want of memory: 275 s on 16 vCPUs (Intel Xeon).", "HSE06 Fermi sheets at 295 K, with their orbits in a magnetic field, in our DFT code (17 atoms): 144 s on 16 vCPUs (AMD EPYC).", "r²SCAN with spin–orbit coupling Fermi sheets at 295 K, with their orbits in a magnetic field, in our DFT code, in which at least one calculation stopped for want of memory: 622 s on 16 vCPUs (Intel Xeon).", "r²SCAN with spin–orbit coupling Fermi sheets at 295 K, with their orbits in a magnetic field, in our DFT code (17 atoms): 114 s on 16 vCPUs (AMD EPYC).", "r²SCAN Fermi sheets at 295 K, for the sum over their triangles, in our DFT code, 2 runs (17 atoms): 104 to 617 s each on 16 vCPUs (AMD EPYC).", "PBEsol Fermi sheets at 295 K, for the sum over their triangles, in our DFT code, 2 runs (17 atoms): 89 to 703 s each on 16 vCPUs (AMD EPYC, Intel Xeon).", "LAK Fermi sheets at 295 K, for the sum over their triangles, in our DFT code, 3 runs (17 atoms): 77 to 1,813 s each on 16 vCPUs (Intel Xeon).", "HSE06 Fermi sheets at 295 K, for the sum over their triangles, in our DFT code, 3 runs (17 atoms): 95 to 5,975 s each on 16 vCPUs (AMD EPYC, Intel Xeon).", "r²SCAN with spin–orbit coupling Fermi sheets at 295 K, for the sum over their triangles, in our DFT code, 2 runs (17 atoms): 101 to 3,202 s each on 16 vCPUs (AMD EPYC, Intel Xeon)."]}